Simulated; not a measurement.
{"formula": "MgNi2Bi4", "space_group": "Cmcm", "property": "vacancy", "of": {"defect": "Ni vacancy", "site": ["Ni", "4c", 0, 0.3957, 0.25], "charge": 0}, "method": {"name": "r²SCAN+rVV10 supercell, relaxed in a fixed cell", "program": "dft", "known_error": "In 25 pure metals the vacancy's energy was 0.3 eV from the measured one on average and up to 1.1 eV off; no alloy or metallic compound was checked, and of magnetic compounds only two oxides, whose O vacancies were 0.3 and 0.9 eV too high."}, "notes": ["It is in a supercell of 70 atoms that repeats every 12.0 Å.", "In the compound the chemical potential of Ni is at most its element's, and wherever it is lower, the vacancy costs less by as much.", "An element's sites are numbered in the order in which the structure lists them.", "The values leave out spin–orbit coupling."], "structure": {"cell": {"a": 3.997, "b": 13.25, "c": 12.659}, "sites": [["Mg", "4c", 0, 0.2032, 0.25], ["Ni", "4c", 0, 0.0106, 0.25], ["Ni", "4c", 0, 0.3957, 0.25], ["Bi", "8f", 0, 0.1581, 0.6191], ["Bi", "8f", 0, 0.4358, 0.6173]], "relaxed_in": "r²SCAN+rVV10", "starting_structure": "a calculated one from the Open Quantum Materials Database"}, "values": {"formation_energy_with_its_atom_put_in_its_element_eV": 0.62, "the_same_with_no_atom_moved_eV": 0.75, "element_as": "ferromagnetic fcc Ni (space group Fm-3m)", "change_of_net_moment_muB": 0.0}, "ground_state": {"method": "r²SCAN+rVV10", "program": "dft", "energy_above_hull_meV_per_atom": 0, "magnetic_order": "none"}, "notes_on_the_results": {"notes": ["Of the sites that DFT relaxed, the cheapest is Ni2.", "Relaxing moves the nearest atoms: 2 Ni by under 0.01 Å; 1 Mg by 0.06 Å inwards; 6 Bi by 0.08 Å inwards on average.", "A learned potential (PET-OMat) gave DFT its first guesses, and found no other low minimum by pushing the atoms around this vacancy. Also relaxed: Ni1, 0.02 eV higher (its largest move is Mg's 0.10 Å)."]}, "run_times": {"this_property": ["The learned potential PET-OMat, relaxations of a supercell with a vacancy (69 atoms, 2 defect positions): 26 s on 16 vCPUs (Intel Xeon).", "r²SCAN+rVV10 relaxation in a fixed cell, 3 runs (16 k-points): from 55 s to 81 s (both of those: 69 atoms, 5 steps) on 16 vCPUs (AMD EPYC), summing to 3.4 min.", "r²SCAN+rVV10 single point, 9 runs: from 17 s (14 atoms, 450 k-points) to 4.0 min (69 atoms, 90 k-points) on 16 vCPUs (AMD EPYC), summing to 14 min.", "r²SCAN+rVV10 single point (14 atoms, 80 k-points): 21 s on 4 vCPUs (AMD EPYC).", "Together these used 4.9 vCPU-hours.", "Its runs, timed or not, include those on the perfect crystal, but not any shared ones behind its element's energy."]}}